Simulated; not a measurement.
{"formula": "Ca4AsPO", "space_group": "I4mm", "property": "doping limits", "method": {"name": "r²SCAN supercells of the charged native defects, at one k-point, corrected for their size, and set against HSE06's band edges", "program": "VASP 6.6.1, with our DFT code for the band edges and the permittivity, and pydefect 0.10.1 for the correction", "known_error": "Where two crystals' limits differed by 0.75 eV or more, the one with the lower value had reached the higher measured carrier density in 26 of 26 p-type pairs, mostly against three oxides, and 36 of 47 n-type ones, and in wide gaps the limits can be too hopeful by 0.7 eV or more."}, "notes": ["The limits are from vacancies of Ca, As, P and O; interstitial Ca, As, P and O; the antisites O on P, O on As, O on Ca, P on Ca, As on Ca, Ca on O, Ca on P, Ca on As, P on O and As on O. Net charges are in brackets, with any spin. With its electrons paired, each is taken at its usual charges, or, if it has none, at growing charges of both signs, up to one that is too great for it, and beyond 4 only as far as its ions' full charges lead. Unpaired electrons are tried where one of those states has a level for them. A listed state needn't be the defect's stable one anywhere in the gap, and at a high charge may include carriers that the host traps beside it. The supercell has 49 atoms, and its images lie 10.1 Å apart. There, at one mean-value k-point, away from Γ, VASP relaxed 211 defect structures with PBEsol, and then, with r²SCAN, each defect's best at each charge that it held. A relaxation stops, often at its first step in the second functional, once it is predicted to gain under 4 meV more in the first or 8 meV in the second, and that gain is counted. One that runs out of steps may have up to 50 meV left. The size correction (after Kumagai and Oba) uses a static permittivity of 21 to 24 by axis.", "A limit is the Fermi level at which the first of these native defects costs nothing, and says nothing of whether a dopant dissolves or is shallow.", "The remaining notes are on the crystal's structure and ground state.", "The gap in r²SCAN is typically 20 to 30% too narrow, by our tests."], "structure": {"cell": {"a": 4.508, "c": 15.245}, "sites": [["Ca", "2a", 0, 0, 0], ["Ca", "2a", 0, 0, 0.3455], ["Ca", "4b", 0, 0.5, 0.1679], ["As", "2a", 0, 0, 0.8071], ["P", "2a", 0, 0, 0.5342], ["O", "2a", 0, 0, 0.164]], "relaxed_in": "r²SCAN", "starting_structure": "a calculated one from the Alexandria database"}, "values": {"host_band_gap_eV": 2.03, "p_type_limit_above_valence_band_eV": -0.15, "n_type_limit_below_conduction_band_eV": -0.28, "growth_for_these_limits": "the best for each doping"}, "ground_state": {"method": "r²SCAN", "program": "our DFT code", "energy_above_hull_meV_per_atom": 1, "magnetic_order": "none"}, "notes_on_the_results": {"notes": ["Aligned by the mean electrostatic potential, HSE06's valence-band top lies 0.26 eV below r²SCAN's, and its conduction-band bottom 0.14 eV above r²SCAN's, whose gap is 1.63 eV with the supercell's settings. The chemical potentials are bounded by the crystal's competing phases, calculated in our DFT code with r²SCAN at 0 K, and by O₂ at 1000 K and 1 bar, with free energies from CODATA and the NIST-JANAF tables. Any lower form of its own formula is ignored.", "p-type limit: −0.15 eV, counted from the valence-band top into the gap, and so inside the band. Only with the Fermi level there would the P vacancy (3+) cost nothing. By HSE06's edges that is too near the edge to tell whether p-type doping is hindered. This is in the growth that favours p-type doping most, with chemical potentials, counted from the elements at 0 K, of −1.78 eV for Ca, −0.96 eV for As, −0.79 eV for P and −4.66 eV for O, in equilibrium with solid Ca₄As₂O from the Materials Project, solid Ca₄P₂O from the Materials Project, solid CaO from the Materials Project and solid CaP from the Materials Project.", "In that growth, with the Fermi level at the valence-band top, the formation energies, in the order in which the donors would pin it, are 0.46 eV for the P vacancy (3+), 0.41 eV for interstitial Ca (2+), 0.64 eV for the As vacancy (3+), 1.25 eV for interstitial P (4+, spin 1/2), 1.01 eV for interstitial P (3+), 0.71 eV for the P vacancy (2+, spin 1/2), 0.84 eV for the As vacancy (2+, spin 1/2), 1.26 eV for interstitial As (3+), 0.94 eV for the O vacancy (2+), 1.89 eV for Ca on O (4+), 2.59 eV for Ca on P (5+), 1.63 eV for Ca on O (3+, spin 1/2), 2.18 eV for Ca on P (4+, spin 1/2), 1.10 eV for interstitial P (2+, spin 1/2), 2.76 eV for Ca on As (5+), 2.25 eV for Ca on As (4+, spin 1/2), 1.23 eV for interstitial As (2+, spin 1/2), 2.23 eV for P on Ca (3+), 2.59 eV for Ca on P (3+), 2.61 eV for Ca on As (3+), 1.02 eV for the O vacancy (+, spin 1/2), 2.13 eV for P on Ca (2+, spin 1/2), 2.76 eV for Ca on O (2+), 1.41 eV for O on P (+), 1.47 eV for interstitial P (+), 1.54 eV for O on As (+), 1.57 eV for interstitial As (+), 1.72 eV for the P vacancy (+), 1.78 eV for the As vacancy (+), 2.01 eV for As on Ca (+), 4.14 eV for Ca on P (2+, spin 1/2), 4.18 eV for Ca on As (2+, spin 1/2), 2.24 eV for P on Ca (+), 6.04 eV for Ca on P (+, spin 1) and 6.26 eV for Ca on As (+, spin 1). Where a defect costs more at a greater charge, by these energies it never takes that charge with the Fermi level in the gap. Around the P vacancy (3+), its 9 nearest Ca (at first 2.88 to 3.23 Å away) move by 0.1 to 0.3 Å outwards.", "n-type limit: −0.28 eV, counted from the conduction-band bottom into the gap, and so inside the band. Only with the Fermi level there would the Ca vacancy (2−) cost nothing. By HSE06's edges that is too near the edge to tell whether n-type doping is hindered. This is in the growth that favours n-type doping most, with chemical potentials, counted from the elements at 0 K, of 0.00 eV for Ca, −3.62 eV for As, −3.45 eV for P and −6.44 eV for O, in equilibrium with elemental Ca, solid Ca₄As₂O from the Materials Project, solid Ca₄P₂O from the Materials Project and solid CaO from the Materials Project.", "In that growth, with the Fermi level at the conduction-band bottom, the formation energies, in the order in which the acceptors would pin it, are 0.56 eV for the Ca vacancy (2−), 3.06 eV for O on Ca (4−), 2.14 eV for interstitial O (2−), 6.50 eV for As on Ca (5−), 4.31 eV for interstitial P (3−), 4.68 eV for interstitial As (3−), 4.83 eV for P on Ca (3−), 4.92 eV for As on Ca (3−), 4.09 eV for O on Ca (2−), 4.45 eV for interstitial P (2−, spin 1/2), 4.76 eV for interstitial As (2−, spin 1/2), 5.32 eV for P on Ca (2−, spin 1/2), 5.41 eV for As on Ca (2−, spin 1/2), 2.96 eV for interstitial P (−), 3.45 eV for interstitial As (−), 3.60 eV for interstitial O (−, spin 1/2), 3.61 eV for P on O (−), 4.61 eV for As on O (−), 6.16 eV for As on Ca (−) and 6.25 eV for P on Ca (−). Where a defect costs more at a greater charge, by these energies it never takes that charge with the Fermi level in the gap. Around the Ca vacancy (2−), its 2 nearest O (at first 2.26 Å away) move by under 0.05 Å on average.", "O on Ca (2+), O on Ca (+), As on Ca (3+) and As on Ca (2+) are left out, since each doesn't hold that charge here, and takes electrons from the valence band or from distant atoms. The P vacancy (3−), the P vacancy (−), the P vacancy (2−), the As vacancy (3−), the As vacancy (−), the As vacancy (2−), P on Ca (5−), P on Ca (4−), As on Ca (4−), Ca on O (2−), Ca on O (−), Ca on P (−) and Ca on As (−) are left out, since each doesn't hold that charge here, and gives electrons to the conduction band or to distant atoms. Whether a defect holds a charge was tested only in PBEsol or r²SCAN, so a state that is left out might be held with the Fermi level between r²SCAN's band edge and HSE06's. Both limits lie beyond r²SCAN's own band edges, so such a state could pin the Fermi level sooner. A hole or an electron in a wide orbital that is made of a band's own states is taken to move with that band's edge from r²SCAN to HSE06. The formation energies above include that change, which is 0.14 eV for Ca on As (+, spin 1)."]}, "run_times": {"this_property": ["Our DFT code, r²SCAN single point (7 atoms, 75 k-points): 5 s on 4 vCPUs (Intel Xeon).", "Our DFT code, HSE06 single point with band energies (7 atoms, 75 k-points, bands at 1 k-point): 16 s on 16 vCPUs (AMD EPYC).", "Our DFT code, r²SCAN single point with band energies (7 atoms, 147 k-points, bands at 4 k-points): 6 s on 4 vCPUs (Intel Xeon).", "Our DFT code, r²SCAN DFPT Γ-point phonons, permittivity and Born charges with their ground state (7 atoms, 100 k-points, 600-point k-mesh for the density and further k-points of its own for the field's response): 45 s on 16 vCPUs (Intel Xeon).", "pydefect, finite-size charge corrections, 269 runs: 2 to 6 s each on 4 vCPUs, summing to 11 min.", "Its runs, timed or not, include those on the perfect crystal, and any on an element, but not those behind its hull of competing phases."]}}